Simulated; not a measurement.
{"formula": "ZrSe2", "space_group": "R-3m", "property": "band gap", "method": {"name": "HSE06, without phonons or spin–orbit coupling, but for the values that name the coupling", "program": "dft"}, "notes": ["The change that spin–orbit coupling makes to the gap is from HSE06 made self-consistent with it.", "In our tests on 16 gaps under 4 eV, HSE06 with the coupling was 0.2 eV narrower than measured on average, and it can be 1 eV narrower in an ionic crystal.", "Coordinates of k are in the reciprocal axes of the conventional cell."], "values": {"band_gap_eV": 0.89, "gap_type": "indirect", "valence_top_at": "Γ", "conduction_bottom_at": "zone-boundary point k = (0, 0.5, 1)", "least_direct_gap_eV": 1.82, "least_direct_gap_at": "Γ", "band_gap_with_spin_orbit_eV": 0.71, "least_direct_gap_with_spin_orbit_eV": 1.63}, "measured": ["Measured on ZrSe2 (P-3m1): band gap 1.2 eV.", "Measured on ZrSe2 (P-3m1): band gap 1.18 eV.", "Measured on ZrSe2 (P-3m1): smallest direct gap 1.61 eV."], "structure": {"cell": {"a": 3.792, "c": 19.043}, "sites": [["Zr", "3a", 0, 0, 0], ["Se", "6c", 0, 0, 0.2511]], "relaxed_in": "r²SCAN+rVV10", "starting_structure": "a calculated one from the Alexandria database"}, "ground_state": {"method": "r²SCAN+rVV10", "program": "dft", "energy_above_hull_meV_per_atom": 10, "band_gap_eV": 0.55, "magnetic_order": "none"}, "notes_on_the_results": {"notes": ["The remaining notes are on the crystal's structure and ground state.", "The crystal lies 10 meV per atom above another structure of this formula, one from the Materials Project in space group P-3m1."], "on_the_method": {"known_error": "In our tests on 27 semiconductors to which it gave under 1 eV, HSE06 missed the measured gap by 0.2 eV on average."}}, "run_times": {"this_property": ["HSE06 single point with band energies (3 atoms, 196 k-points, bands at 2 k-points): 23 s on 16 vCPUs (AMD EPYC).", "r²SCAN+SOC single point with band energies (3 atoms, 196 k-points, with a search for the band edges over many further k-points): 31 s on 4 vCPUs (AMD EPYC).", "HSE06+SOC single point with band energies (3 atoms, 196 k-points, bands at 1 k-point): 70 s on 16 vCPUs (AMD EPYC).", "r²SCAN single point, 2 runs (3 atoms): 2 s (108 k-points) and 4 s (500 k-points) on 4 vCPUs (AMD EPYC).", "r²SCAN single point with band energies, 2 runs (3 atoms, 256 k-points): 3 s (bands at 8 k-points) and 6 s (bands at 154 k-points) on 4 vCPUs (AMD EPYC).", "Together these used 28 vCPU-minutes."]}}